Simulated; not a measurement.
{"formula": "CuPO3", "space_group": "C2/m", "property": "orbital make-up of the electronic states", "method": {"name": "r²SCAN, with Löwdin's projections of the states", "program": "our DFT code", "known_error": "In our tests on 61 crystals, our DFT code and VASP agreed within 0.05 eV on a centre and 1 point on a share nine times in ten, but another choice of orbitals often changes a share by 10 to 60% of itself, and typically moves a centre by 0.1 eV, or by 0.3 for an early metal's d and 0.7 for a metal's p."}, "notes": ["Our DFT code projects the states on free atoms' orbitals, made orthogonal by Löwdin's method, and our own script averages over energy, so counts and shares are approximate.", "A shell's centre is the mean energy of the middle 80% of its filled states, over all its element's atoms, and its marks are the means around their 10% and 90% points. Its count includes its share of the bonds, so a formally empty shell has one too.", "Energies are from the valence-band top, and states are counted down to −12 eV. A shell may have gaps between its marks, so its centre is a mean and needn't be a level. Weight in a distant band can pull a mark far out, and the centre too.", "The shares of the highest filled and the lowest empty state are means over any states that are degenerate with them. Those within 0.3 eV can differ, since a flatter band nearby can outweigh that state.", "The remaining notes are on the crystal's structure and ground state.", "r²SCAN binds monovalent Cu in oxides too weakly against divalent Cu and the metal, by about 0.1 eV for each Cu atom in our test against measurement. So it makes Cu₂O unstable against CuO and Cu, though the real one is stable.", "r²SCAN puts Cu's and Ag's filled d levels too high, so such a compound's gap is typically 0.8 to 1.5 eV too narrow, and can close."], "caution": "Some of these results are doubtful; see the notes after them.", "structure": {"cell": {"a": 5.436, "b": 8.883, "c": 5.758, "beta": 84.55}, "sites": [["Cu", "4g", 0, 0.1474, 0], ["P", "4i", 0.3769, 0, 0.6808], ["O", "4i", 0.3286, 0, 0.4039], ["O", "8j", 0.201, 0.3552, 0.2009]], "relaxed_in": "r²SCAN", "starting_structure": "a calculated one from the Open Quantum Materials Database"}, "values": {"filled_shells": {"Cu 3d": {"electrons_per_atom": 9.7, "centre_eV": -1.14, "lower_mark_eV": -2.5, "upper_mark_eV": -0.6}, "P 3p": {"electrons_per_atom": 1.1, "centre_eV": -8.57, "lower_mark_eV": -10.4, "upper_mark_eV": -5.3}, "O 2p": {"electrons_per_atom": 4.8, "centre_eV": -6.32, "lower_mark_eV": -9.6, "upper_mark_eV": -4.2}}, "shares_within_0.3_eV_of_the_valence_band_top_percent": {"Cu 3d": 81, "O 2p": 10, "P 3p": 1, "the rest": 8}, "shares_within_0.3_eV_of_the_conduction_band_bottom_percent": {"Cu 3d": 20, "O 2p": 9, "the rest": 71}, "shares_of_the_highest_filled_state_percent": {"Cu 3d": 78, "O 2p": 15, "the rest": 7}, "shares_of_the_lowest_empty_state_percent": {"Cu 3d": 22, "O 2p": 8, "the rest": 70}}, "ground_state": {"method": "r²SCAN", "program": "our DFT code", "energy_above_hull_meV_per_atom": 154, "magnetic_order": "none"}, "notes_on_the_results": {"notes": ["What a shell has below the lowest energy that is counted, as in the 2s bands of N, O and F, is left out, so its count can be short. That limit may run through a band here, so the marks and centres of P 3p may depend on it.", "The rest of the states lies in shells that aren't named, such as most elements' outer s, or in no orbital, as between the atoms. At the conduction-band bottom it is so large that the named shells are a poor description. Most metals' empty p shells aren't projected on, so their neighbours' counts and shares take in part of that weight.", "The remaining notes are on the crystal's structure and ground state.", "The crystal's relaxation moved far from the starting structure.", "Another structure of this formula, one from the Materials Project in space group R-3, lies 81 meV per atom below the crystal."]}, "run_times": {"this_property": ["Our DFT code, r²SCAN single point with density of states (10 atoms, 180 k-points, 1,440-point k-mesh for the density of states): 17 s on 16 vCPUs (AMD EPYC)."]}}